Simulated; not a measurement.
{"formula": "TmNiSb", "space_group": "F-43m", "property": "lattice thermal conductivity", "of": {"temperature_K": 300}, "method": {"name": "the phonons' Boltzmann equation with three-phonon, four-phonon and isotope scattering, and wave-like tunnelling between branches, on forces from r²SCAN", "program": "Our DFT code, phono3py 4.13 and FourPhonon 1.3, with our own scripts for the force constants", "known_error": "In our test of r²SCAN near 300 K on 44 crystals that are bonded in three dimensions, it lay typically 13% above single crystals' measured values and 50% above polycrystals', and one in ten was off by a factor of 2."}, "notes": ["The conductivity is a mean over directions, for the perfect lattice as it is at 0 K, whether or not that survives to this temperature.", "The force constants were fitted to the forces in 78 randomly displaced supercells, with Born charges found by perturbation theory in our DFT code with r²SCAN.", "The strongest bonds set the cubic forces' share, which says little of a loosely held atom.", "The carriers' medians are weighted by the heat that each mode carries, and that of the free path needn't be the product of the other two. These medians follow whichever modes still carry the heat, so more scattering can raise them.", "Branches are counted from the lowest at each wavevector.", "The phonons' mesh has 4,913 wavevectors, and a listed mode's share of the heat is that of all its equivalent wavevectors together. The modes nearest Γ also stand for the longer waves that the mesh misses, so their shares, and those of the lowest frequencies, depend on the mesh.", "Tunnelling between branches is in the conductivity, and is left out of the shares of the heat and of the medians.", "The grains' walls are taken to scatter every phonon.", "The crystal is taken as perfectly ordered, and any mixing of its elements on one kind of site, as in a solid solution, would usually lower the conductivity, and greatly if their masses differ widely.", "The 4f levels of Tm, which scatter phonons and hold heat in a real crystal, are left out.", "Wavevectors q are in the reciprocal axes of the conventional cell.", "Our tests of these vibrations against measurement had no crystal with a partly filled 4f shell in the core.", "The values leave out spin–orbit coupling.", "The remaining notes are on the crystal's structure and ground state.", "Tm is calculated as trivalent, with its 4f electrons held in the core, so their moment and levels are left out. Its PAW file is pslibrary's, regenerated with an added f projector that was set by agreement with VASP.", "Tm's empty 4f level may really lie below the conduction band, and narrow the gap.", "The ground state's values with spin–orbit coupling are our DFT code's without it, plus the changes that VASP finds in r²SCAN, since our DFT code can't add it with our PAW files that hold 4f electrons in the core."], "caution": "The crystal's structure or ground state is in some doubt; see the notes after the results.", "structure": {"cell": {"a": 6.247}, "sites": [["Tm", "4a", 0, 0, 0], ["Ni", "4c", 0.25, 0.25, 0.25], ["Sb", "4b", 0.5, 0.5, 0.5]], "relaxed_in": "r²SCAN", "starting_structure": "a measured one from the Crystallography Open Database"}, "values": {"conductivity_W_per_m_K": 11, "isotopically_pure_conductivity_W_per_m_K": 11, "conductivity_in_100_nm_grains_W_per_m_K": 7.0, "frequency_below_which_heat_is_carried_in_100_nm_grains_cm-1": {"50%": 83, "90%": 149}, "percent_of_heat_by_the_lowest_three_branches_in_100_nm_grains": 76, "lattice_thermal_diffusivity_mm2_per_s": 5.5, "isochoric_heat_capacity_MJ_per_m3_K": 1.96, "heat_carriers": {"median_free_path_nm": 39, "median_speed_km_per_s": 2.3, "median_lifetime_ps": 18, "percent_of_heat_capacity_that_carries_half_the_heat": 3.1}, "frequency_below_which_heat_is_carried_cm-1": {"50%": 69, "90%": 147}, "percent_of_heat_by_frequency_cm-1": {"0 to 20": 5, "20 to 40": 15, "40 to 60": 22, "60 to 80": 18, "80 to 100": 11, "100 to 120": 10, "120 to 140": 4, "140 to 160": 14, "over 160": 2}, "percent_of_heat_by_branch": {"1": 22, "2": 24, "3": 35, "4": 9, "5": 6, "6": 2, "7 to 9": 1}, "modes_that_carry_the_most_heat": [{"branch": 3, "at": "q = (1/17, 1/17, 1/17)", "equivalent_wavevectors": 8, "frequency_cm-1": 24, "speed_km_per_s": 4.3, "lifetime_ps": 110, "percent_of_heat": 4.0}, {"branch": 3, "at": "q = (3/17, 1/17, 1/17)", "equivalent_wavevectors": 24, "frequency_cm-1": 47, "speed_km_per_s": 4.4, "lifetime_ps": 44, "percent_of_heat": 3.4}, {"branch": 3, "at": "q = (2/17, 2/17, 0)", "equivalent_wavevectors": 12, "frequency_cm-1": 39, "speed_km_per_s": 4.3, "lifetime_ps": 47, "percent_of_heat": 1.9}, {"branch": 3, "at": "q = (3/17, 3/17, 1/17)", "equivalent_wavevectors": 24, "frequency_cm-1": 59, "speed_km_per_s": 4.1, "lifetime_ps": 28, "percent_of_heat": 1.7}, {"branch": 2, "at": "q = (1/17, 1/17, 1/17)", "equivalent_wavevectors": 8, "frequency_cm-1": 15, "speed_km_per_s": 2.8, "lifetime_ps": 120, "percent_of_heat": 1.6}, {"branch": 1, "at": "q = (1/17, 1/17, 1/17)", "equivalent_wavevectors": 8, "frequency_cm-1": 15, "speed_km_per_s": 2.8, "lifetime_ps": 120, "percent_of_heat": 1.6}, {"branch": 2, "at": "q = (5/17, 3/17, 1/17)", "equivalent_wavevectors": 48, "frequency_cm-1": 51, "speed_km_per_s": 2.7, "lifetime_ps": 32, "percent_of_heat": 1.6}, {"branch": 3, "at": "q = (2/17, 2/17, 2/17)", "equivalent_wavevectors": 8, "frequency_cm-1": 47, "speed_km_per_s": 4.2, "lifetime_ps": 70, "percent_of_heat": 1.6}], "heat_capacity_weighted_anharmonic_linewidth_percent_of_frequency": 0.88, "cubic_forces_at_classical_thermal_displacements_percent_of_harmonic": 14, "four_phonon_percent_of_heat_carrying_phonons_scattering": 7, "tunnelling_percent_of_conductivity": 1}, "measured": ["Measured: thermal conductivity 4.4 W/(m K) (295 K, measured total)."], "ground_state": {"method": "r²SCAN", "program": "our DFT code", "energy_above_hull_meV_per_atom": 0, "magnetic_order_without_4f_moments": "none"}, "notes_on_the_results": {"notes": ["The conductivity would be 8% higher without four-phonon scattering, and 2% lower in the relaxation-time approximation.", "Our own correction for the longest sound waves, which phono3py's mesh samples poorly, gives 6% of the conductivity.", "By the fitted force constants, the lowest optical mode at Γ is 162 cm⁻¹, with 55% of its kinetic energy on Sb and 45% on Tm; and the lowest mode of the waves that double the cell, at X, is 84 cm⁻¹, moving the atoms mostly along the wavevector, with 67% of its kinetic energy on Tm and 33% on Sb. A mode can be low because its atoms are heavy, so these shares needn't show which atom is held most loosely.", "A separate calculation of its harmonic spectrum, by frozen waves, found no imaginary mode at its own wavevectors.", "The remaining notes are on the crystal's structure and ground state.", "Without spin–orbit coupling, a narrow gap in r²SCAN of a compound of Sb, Te, Hg or Tl can be too wide as well as too narrow."]}, "run_times": {"this_property": ["Drawing of randomly displaced supercells: 1 s on 4 vCPUs (Intel Xeon).", "Our DFT code, r²SCAN single point, 82 runs: from 15 s (18 atoms, 48 k-points) to 79 s (30 atoms, 80 k-points) on 16 vCPUs, summing to 42 min.", "Our DFT code, r²SCAN DFPT permittivity and Born charges with their ground state (3 atoms, 7×7×7 k-mesh, 10×10×10 non-uniform k-mesh for the field's response in a reduced basis): 64 s on 4 vCPUs (AMD EPYC).", "phono3py and FourPhonon, phonon Boltzmann transport with three-phonon scattering and randomly sampled four-phonon processes, after a fit of force constants to given forces (3 atoms, 4,913 three-phonon q-points): 89 s on 16 vCPUs (AMD EPYC).", "Together these used 12 vCPU-hours."]}}